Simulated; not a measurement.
{"formula": "KNaGeF6", "space_group": "Pnma", "property": "electric field gradients and quadrupole couplings", "method": {"name": "r²SCAN", "program": "dft", "known_error": "In our tests on 74 crystals, 83 quadrupole couplings of various elements lay typically 10% from the measured ones, and within 25% four times in five, though small ones can be far off."}, "notes": ["The gradients are for atoms at rest. Vzz is the tensor's principal value of largest size. A coupling is the size of eQVzz/h, for the isotope's tabulated quadrupole moment Q (Stone, IAEA, INDC(NDS)-0833, 2021). A site's number counts its element's sites in the structure's order.", "The remaining notes are on the crystal's structure and ground state.", "The gap of a halide in r²SCAN is typically 25 to 35% too narrow, by our tests."], "caution": "Some of these results are doubtful; see the notes after them.", "structure": {"cell": {"a": 9.57, "b": 5.539, "c": 9.686}, "sites": [["K", "4c", 0.0226, 0.25, 0.1733], ["Na", "4c", 0.3718, 0.25, 0.9565], ["Ge", "4c", 0.2321, 0.25, 0.5818], ["F", "4c", 0.1028, 0.25, 0.4429], ["F", "4c", 0.3579, 0.25, 0.7197], ["F", "8d", 0.132, 0.0155, 0.6617], ["F", "8d", 0.1718, 0.5192, 0.9908]], "relaxed_in": "r²SCAN", "starting_structure": "a calculated one from the Materials Cloud three-dimensional crystals database, as copied in the data set Massive Atomic Diversity"}, "values": {"sites": {"K": {"Vzz_1e21_V_per_m2": -1.38, "asymmetry": 0.64, "isotope": "39K", "quadrupole_coupling_size_MHz": 2.01, "highest_NQR_line_MHz": 1.07}, "Na": {"Vzz_1e21_V_per_m2": -0.78, "asymmetry": 0.65, "Vzz_axis": "at 21° to its shortest bond (to F)", "isotope": "23Na", "quadrupole_coupling_size_MHz": 1.95, "highest_NQR_line_MHz": 1.04}, "Ge": {"Vzz_1e21_V_per_m2": 1.38, "asymmetry": 0.81, "isotope": "73Ge", "quadrupole_coupling_size_MHz": 6.54, "highest_NQR_line_MHz": 1.03}, "F1": {"Vzz_1e21_V_per_m2": 11.6, "asymmetry": 0.05}, "F2": {"Vzz_1e21_V_per_m2": 13.4, "asymmetry": 0.04}, "F3": {"Vzz_1e21_V_per_m2": 13.1, "asymmetry": 0.03}, "F4": {"Vzz_1e21_V_per_m2": 12.6, "asymmetry": 0.1}}}, "ground_state": {"method": "r²SCAN", "program": "dft", "energy_above_hull_meV_per_atom": 13, "magnetic_order": "none"}, "notes_on_the_results": {"notes": ["Where the asymmetry is near 1, Vzz's sign and axis say little."]}, "run_times": {"this_property": ["r²SCAN single point with electric field gradients (36 atoms, 72 k-points): 13 s on 16 vCPUs (AMD EPYC)."]}}